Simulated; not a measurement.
{"formula": "NiPSe", "space_group": "P2_1/c", "property": "relaxed structure and formation energy", "method": {"name": "r²SCAN", "program": "dft", "known_error": "On magnetic metals in our tests, it missed measured formation enthalpies by 0.08 eV per atom and volumes by 2% on average. Its competing phases and elements may have used any of our builds. Put on one zero, their energies agreed within 0.13 meV per atom in nine of ten, but about one magnetic run in fifty ended in another state."}, "notes": ["A learned potential took the relaxation's first steps, and DFT finished it. No distortion of lower symmetry was looked for, except any that an order of spins or orbitals brings, so the crystal may be unstable against one.", "The hull is built from a list of measured and predicted phases of these elements, in the same method. Most of those were relaxed by a learned potential and then loosely by DFT, which in a few left the potential's cell as it was.", "In our tests the cohesive energies of 22 transition metals missed by 0.4 eV per atom on average, and a compound carries its elements' errors in proportion.", "The states at the Fermi level are averaged over about 0.1 eV."], "caution": "Some of these results are doubtful; see the notes after them.", "structure": {"cell": {"a": 5.936, "b": 5.681, "c": 5.86, "beta": 104.59}, "sites": [["Ni", "4e", 0.2309, 0.0138, 0.2419], ["P", "4e", 0.1398, 0.1232, 0.8551], ["Se", "4e", 0.3436, 0.62, 0.1575]], "relaxed_in": "r²SCAN", "before_relaxation": {"source": "a calculated one from the Alexandria database", "space_group": "P2_1/c", "cell": {"a": 5.936, "b": 5.692, "c": 5.908, "beta": 104.15}, "sites": [["Ni", "4e", 0.232, 0.0146, 0.2425], ["P", "4e", 0.1388, 0.1244, 0.8575], ["Se", "4e", 0.3447, 0.6208, 0.1559]]}}, "values": {"formation_energy_eV_per_atom": -0.332, "energy_above_hull_meV_per_atom": 49, "cohesive_energy_eV_per_atom": 3.85, "band_gap_eV": 0.0, "states_at_fermi_level_per_eV_per_atom": 0.52, "unenhanced_sommerfeld_coefficient_mJ_per_K2_per_mol_of_atoms": 1.22, "density_g_per_cm3": 5.86, "volume_Å3_per_atom": 15.94, "magnetic_order": "antiferromagnetic", "kind_of_order_is_decided_in_this_method": false, "net_moment_μB_per_formula_unit": 0.0, "dimensions_of_bonding": 3, "is_polar": false, "nearest_neighbours_Å": {"Ni–P": 2.27, "P–Se": 2.33}, "neighbours": {"Ni": "3 P (2 at 2.27 and 1 at 2.28 Å) and 3 Se (1 at 2.42, 1 at 2.48 and 1 at 2.52 Å) [NiP₃Se₃ octahedron, angles 81 to 98°]", "P": "3 Ni (2 at 2.27 and 1 at 2.28 Å) and 1 Se at 2.33 Å", "Se": "1 P at 2.33 Å and 3 Ni (1 at 2.42, 1 at 2.48 and 1 at 2.52 Å)"}, "shortest_distances_of_other_pairs_Å": {"Ni–Ni": 3.41}, "lowest_mixture_of_other_formulas": [{"formula": "NiSe2", "space_group": "Pa-3", "share_of_atoms": 0.5, "formation_energy_eV_per_atom": -0.325, "structure_is_from": "the Materials Project"}, {"formula": "NiP2", "space_group": "Pnnm", "share_of_atoms": 0.5, "formation_energy_eV_per_atom": -0.436, "structure_is_by_analogy": true}], "energy_above_that_mixture_meV_per_atom": 49}, "notes_on_the_results": {"notes": ["Through its 3 Se, Ni shares an edge with 1 Ni, and corners with 4 Ni (Ni–Se–Ni 118 to 119°). That count leaves out P.", "The formation energy is relative to ferromagnetic fcc Ni, black P (measured enthalpies usually start from red P or else from white P, which lies higher) and trigonal Se.", "Another structure of this formula, one built by analogy with a form of PdPSe, in space group Pbcn, lies 21 meV per atom below the crystal. That structure has a formation energy of −0.353 eV per atom and 17.8 Å³ per atom, and is listed with 24 atoms in its primitive cell. On its own mesh of k-points, that structure's gap is 0.6 eV in r²SCAN (a full calculation, which looks between those k-points, may find it up to 1 eV narrower, or closed).", "The NiP₂ in the mixture lies 20 meV per atom below a measured form, which is in space group C2/c (COD 1526196).", "The magnetic order is undecided, since the lowest states are too close to rank with confidence. Only some starts reach its moments, and DFT often gives such a metal moments that the real one lacks, so this one's may not be real."]}, "run_times": {"relaxation_and_ground_state": ["The learned potential PET-OMat, first guess at the structure, which DFT may not use (12 atoms): 9 s on 4 vCPUs (AMD EPYC).", "r²SCAN single point, 5 runs (12 atoms): from 12 s (192 k-points, light settings) to 14 s (48 k-points, spin-polarised) on 4 vCPUs (AMD EPYC), summing to 64 s.", "r²SCAN single point, 18 runs: from 10 s (12 atoms, 168 k-points, spin-polarised, light settings) to 33 s (24 atoms, 96 k-points, spin-polarised, light settings) on 16 vCPUs, summing to 5.5 min.", "r²SCAN relaxation, 5 runs: from 23 s (12 atoms, 200 k-points, spin-polarised, 6 steps) to 74 s (24 atoms, 252 k-points, spin-polarised, 6 steps) on 16 vCPUs, summing to 3.1 min.", "r²SCAN single point with band energies (24 atoms, 252 k-points, bands at 180 k-points, spin-polarised): 3.5 min on 16 vCPUs (Intel Xeon).", "Together these used 3.3 vCPU-hours."]}}